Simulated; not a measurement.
{"material": "amorphous Zr₆₉Si₃₁ oxide", "family": "amorphous high-κ oxides", "design": {"base": "Zr", "second": "Si", "second_percent": 31, "third": null, "third_percent": 0, "fourth": null, "fourth_percent": 0, "nitrogen": 0}, "nominal_atomic_percent": {"O": 66.67, "Si": 10.33, "Zr": 23.0}, "method": "One cell of this glass, which learned potentials quenched from the melt and DFT then relaxed. One cell's values scatter about the glass's. Springs kept the hot anions from pairing. So fast a quench leaves more disorder than a real glass has, and the composition may really crystallise or unmix. VASP then calculated the cells in r²SCAN+rVV10 at one k-point, without spin. A cell counts as relaxed if no force is over 0.15 eV/Å. A learned potential proposes how the ions follow a strain or a field, and directions in which it slides are pinned. That can leave one cell's modulus a fifth too high. The moduli are Voigt's averages, an upper bound. Neighbours are counted within 1.32 times the cation's usual distance to its three nearest anions, and their means are over the cations. The mean bond length averages each kind of bond's median. The formation energy is from the elements' crystals and molecules, whose runs had their own cutoff and k-meshes, with no correction. The electrons' responses are plain r²SCAN's. The spectrum is of independent electrons on a finer mesh, with the empty bands raised by HSE06's shift. Tauc's line is fitted where α is 30,000 to 200,000 per cm, and no gap is given where it ends well below the cells' lowest transitions. The index is at 633 nm, from ε∞ in a finite field, with that spectrum's dispersion.", "check_against_measurements": {"summary": "Against measurements on dense films and bulk glasses of oxides and oxynitrides, this method's mean error, and its root-mean-square error in a change, were: density 1% low and 5% (45 cases); Young's modulus 18% low and 21% (29 cases); index 1% high and 3% (34 cases); dielectric constant κ 3% low and 37% (76 cases); Tauc gap 13% low and 23% (31 cases, and 1 with no value). Over amorphous materials of all sorts, they were 1% high and 2% for 50 bond lengths, and 1% high and 13% for 53 coordination numbers. No formation energy or thermal conductivity was compared.", "properties": {"density": {"bar": "met", "least_change_taken_as_resolved": "12%"}, "Young's modulus": {"bar": "missed, with an error in a change of 21% (23% among films), against a bar of 11% and 64% for predicting no change", "least_change_taken_as_resolved": "26%"}, "refractive index": {"bar": "missed, with an error in a change of 4.1% among films, against a bar of 3.5% and 19% for predicting no change", "least_change_taken_as_resolved": "7%"}, "dielectric constant κ": {"bar": "missed, with an error in a change of 37% (45% among films), against a bar of 15% and 90% for predicting no change", "least_change_taken_as_resolved": "57%"}, "Tauc gap": {"bar": "missed, with an error in a change of 23%, against a bar of 9% and 39% for predicting no change", "least_change_taken_as_resolved": "26%"}, "mean bond length": {"bar": "missed, with an error in a change of 2.7% among films, against a bar of 2% and 22% for predicting no change", "least_change_taken_as_resolved": "4%"}, "mean coordination number": {"bar": "missed, with an error in a change of 13% (15% among films), against a bar of 10% and 69% for predicting no change", "least_change_taken_as_resolved": "17%"}}}, "known_limit": "In the comparison with measurements, five of nine films with much La or Zr had a calculated κ of 1.6 to 1.8 times the measured one, though two of LaLuO₃ had a third too little. So a rise in κ that comes from adding either may not be real.", "atoms_in_the_cell": {"O": 66, "Si": 10, "Zr": 23}, "density_g_per_cm3": 4.544, "youngs_modulus_gpa": 97.824, "mean_coordination": 5.727, "mean_bond_length_angstrom": 2.03, "formation_energy_ev_per_atom": -3.411, "static_dielectric_constant": 15.343, "refractive_index": 1.987, "tauc_gap_ev": 5.39, "bulk_modulus_gpa": 71.163, "shear_modulus_gpa": 38.486, "electronic_dielectric_constant": 3.835, "hse06_gap_between_levels_at_gamma_ev": 5.322, "failures": [], "structure_from_the_learned_potential": {"cubic_cell_side_angstrom": 10.787, "positions_angstrom": {"O": [[0.872, 9.389, 6.694], [3.543, 1.817, 10.145], [5.719, 9.037, 4.505], [9.349, 2.136, 10.211], [3.198, 6.113, 4.276], [0.937, 4.907, 9.084], [4.728, 3.225, 7.936], [6.33, 5.167, 8.202], [3.42, 8.758, 7.36], [1.073, 9.752, 0.535], [9.241, 10.512, 1.256], [10.607, 2.448, 4.015], [5.26, 0.776, 4.468], [10.625, 7.626, 2.295], [8.308, 8.078, 1.634], [7.234, 2.684, 7.481], [0.395, 4.393, 6.111], [7.414, 4.639, 2.211], [6.788, 2.676, 10.584], [3.743, 7.448, 10.194], [10.554, 10.296, 4.226], [2.71, 2.509, 3.686], [8.723, 6.891, 8.176], [10.232, 4.987, 1.32], [2.739, 10.15, 4.24], [0.754, 1.118, 2.279], [2.954, 4.247, 1.847], [7.477, 1.721, 3.498], [8.738, 9.084, 6.026], [4.73, 4.371, 3.713], [9.862, 2.217, 7.73], [2.286, 3.023, 8.098], [1.733, 6.841, 7.146], [5.109, 2.611, 2.079], [6.471, 10.204, 7.057], [9.352, 2.659, 1.887], [1.344, 1.025, 9.193], [7.638, 7.167, 4.052], [3.597, 5.378, 8.92], [8.778, 1.049, 5.507], [5.752, 4.107, 5.756], [0.878, 5.279, 3.262], [5.417, 6.926, 3.012], [4.261, 9.998, 10.254], [9.265, 4.497, 9.497], [3.322, 4.771, 6.316], [6.688, 0.202, 9.904], [10.307, 6.877, 10.301], [5.4, 6.544, 5.535], [5.958, 8.167, 0.449], [8.337, 4.008, 4.977], [3.469, 0.615, 1.695], [5.174, 5.738, 0.822], [0.805, 1.327, 6.046], [8.577, 8.922, 9.966], [10.653, 7.206, 4.984], [5.92, 10.663, 1.695], [3.723, 0.671, 7.77], [8.053, 10.007, 3.543], [6.056, 8.067, 8.582], [8.972, 10.591, 8.178], [1.762, 6.438, 1.033], [1.029, 2.768, 0.352], [7.656, 6.014, 10.541], [1.359, 8.38, 9.069], [3.746, 8.488, 1.836]], "Si": [[3.427, 4.176, 7.845], [9.046, 6.123, 9.545], [1.835, 8.429, 7.508], [4.44, 5.244, 5.17], [2.805, 1.557, 8.697], [0.395, 6.146, 1.96], [3.822, 3.265, 2.798], [4.351, 8.637, 0.344], [6.078, 7.477, 4.407], [6.124, 3.82, 7.341]], "Zr": [[1.289, 5.929, 5.368], [9.324, 0.854, 3.052], [9.392, 8.403, 4.11], [9.826, 3.002, 5.814], [10.214, 10.726, 6.557], [6.98, 0.016, 5.074], [4.815, 9.815, 8.164], [1.798, 6.517, 9.65], [3.627, 6.179, 2.148], [10.224, 8.741, 0.476], [8.044, 1.496, 8.893], [7.954, 8.757, 7.979], [8.366, 3.709, 0.482], [5.522, 6.342, 9.593], [7.424, 9.75, 0.711], [0.491, 3.327, 2.249], [6.99, 6.582, 1.733], [1.517, 0.871, 4.259], [4.38, 10.264, 3.232], [5.219, 1.326, 0.44], [6.86, 3.515, 3.839], [1.815, 0.777, 0.55], [0.214, 3.07, 9.232]]}}, "structure_relaxed_by_dft": {"cubic_cell_side_angstrom": 10.788, "positions_angstrom": {"O": [[0.911, 9.4, 6.696], [3.54, 1.809, 10.115], [5.724, 9.061, 4.5], [9.346, 2.141, 10.204], [3.195, 6.106, 4.223], [0.967, 4.898, 9.12], [4.726, 3.239, 7.908], [6.373, 5.144, 8.233], [3.471, 8.747, 7.333], [1.061, 9.706, 0.556], [9.216, 10.519, 1.248], [10.601, 2.428, 4.015], [5.272, 0.816, 4.468], [10.57, 7.595, 2.339], [8.286, 8.094, 1.627], [7.224, 2.659, 7.432], [0.39, 4.382, 6.165], [7.435, 4.631, 2.223], [6.795, 2.681, 10.563], [3.725, 7.389, 10.314], [10.569, 10.294, 4.25], [2.629, 2.544, 3.582], [8.733, 6.883, 8.161], [10.233, 4.967, 1.304], [2.747, 10.169, 4.241], [0.722, 1.078, 2.268], [2.967, 4.307, 1.794], [7.488, 1.722, 3.514], [8.764, 9.082, 6.056], [4.716, 4.329, 3.726], [9.856, 2.204, 7.737], [2.282, 3.023, 8.09], [1.758, 6.835, 7.129], [5.09, 2.628, 2.043], [6.497, 10.221, 7.07], [9.349, 2.65, 1.884], [1.335, 1.002, 9.178], [7.635, 7.181, 4.079], [3.61, 5.399, 8.894], [8.797, 1.047, 5.523], [5.767, 4.155, 5.754], [0.836, 5.233, 3.286], [5.426, 6.92, 3.012], [4.216, 9.985, 10.246], [9.282, 4.496, 9.486], [3.304, 4.761, 6.286], [6.645, 0.195, 9.873], [10.322, 6.894, 10.285], [5.356, 6.577, 5.537], [5.94, 8.185, 0.47], [8.333, 4.014, 4.975], [3.464, 0.614, 1.673], [5.225, 5.714, 0.821], [0.812, 1.351, 6.058], [8.563, 8.901, 9.969], [10.685, 7.205, 5.01], [5.933, 10.706, 1.693], [3.717, 0.661, 7.743], [8.066, 10.007, 3.567], [6.047, 8.06, 8.605], [8.981, 10.59, 8.198], [1.725, 6.475, 1.074], [1.037, 2.736, 0.353], [7.684, 6.012, 10.552], [1.441, 8.383, 9.056], [3.751, 8.539, 1.873]], "Si": [[3.417, 4.185, 7.828], [9.058, 6.124, 9.537], [1.881, 8.423, 7.485], [4.427, 5.253, 5.149], [2.793, 1.547, 8.672], [0.372, 6.126, 1.99], [3.799, 3.293, 2.752], [4.334, 8.652, 0.368], [6.07, 7.493, 4.412], [6.136, 3.827, 7.331]], "Zr": [[1.296, 5.899, 5.37], [9.317, 0.85, 3.042], [9.403, 8.403, 4.168], [9.816, 3.005, 5.821], [10.24, 10.738, 6.592], [6.995, 0.044, 5.09], [4.835, 9.833, 8.168], [1.801, 6.527, 9.678], [3.638, 6.232, 2.094], [10.187, 8.718, 0.525], [8.045, 1.497, 8.882], [7.96, 8.751, 7.992], [8.38, 3.712, 0.484], [5.519, 6.323, 9.598], [7.394, 9.752, 0.696], [0.5, 3.301, 2.251], [7.008, 6.569, 1.742], [1.485, 0.861, 4.255], [4.39, 10.297, 3.236], [5.214, 1.35, 0.417], [6.846, 3.515, 3.847], [1.803, 0.733, 0.539], [0.224, 3.068, 9.236]]}}, "run_times": ["melt and quench on the learned potential PET-MAD-S 1.6 (with VASP's single points, to correct its pressure), 6 runs (99 to 102 atoms): 3,960 to 11,798 s each on 4 vCPUs (AMD EPYC, Intel Xeon).", "r²SCAN+rVV10 relaxation in VASP, 6 runs (99 to 102 atoms): 288 to 762 s each on 16 vCPUs (AMD EPYC, Intel Xeon).", "r²SCAN response to a field in VASP, 4 runs (99 to 102 atoms): 1,722 to 2,469 s each on 16 vCPUs (AMD EPYC).", "r²SCAN+rVV10 force constants in VASP, 4 runs (99 to 102 atoms): 417 to 698 s each on 16 vCPUs (AMD EPYC, Intel Xeon).", "r²SCAN+rVV10 elastic constants in VASP, 6 runs (99 to 102 atoms): 712 to 1,103 s each on 16 vCPUs (AMD EPYC).", "HSE06 levels in VASP, 4 runs (99 to 102 atoms): 125 to 308 s each on 16 vCPUs (AMD EPYC, Intel Xeon).", "r²SCAN optical spectrum in VASP, 4 runs (99 to 102 atoms): 603 to 922 s each on 16 vCPUs (AMD EPYC)."]}